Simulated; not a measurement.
{"formula": "Mg2Rh5CuSi2", "space_group": "P4/mbm", "property": "plasma frequency and Fermi velocity", "method": {"name": "r²SCAN", "program": "The DFT code and BoltzTraP2 26.3.1", "known_error": "In our tests on 28 metals, its plasma frequencies missed the measured ones by 13% in the median and were mostly too high, most of all in the magnets Fe and FeSn, at 1.7 and 2.6 times the measured."}, "notes": ["BoltzTraP2 interpolated the bands from 1280 irreducible k-points. The sums over the Fermi surface are at 300 K, without spin–orbit coupling. The plasma frequency is Drude's, unscreened. All electrons are taken to have one mean free path λ, which isn't calculated. Correlations that make electrons heavier are left out."], "values": {"plasma_frequency_eV": 3.37, "rms_fermi_velocity_1e5_m_per_s": 3.99, "resistivity_times_mean_free_path_1e-16_ohm_m2": 19.1, "lowest_plasma_frequency_eV": 2.65, "highest_plasma_frequency_eV": 4.49, "resistivity_times_mean_free_path_along_best_axis_1e-16_ohm_m2": 11.1, "resistivity_times_mean_free_path_along_worst_axis_1e-16_ohm_m2": 29.7}, "structure": {"cell": {"a": 9.558, "c": 3.136}, "sites": [["Mg", "4g", 0.1706, 0.6706, 0], ["Rh", "2c", 0, 0.5, 0.5], ["Rh", "8j", 0.0713, 0.2021, 0.5], ["Cu", "2a", 0, 0, 0], ["Si", "4g", 0.3671, 0.8671, 0]], "relaxed_in": "r²SCAN", "starting_structure": "a calculated one from the Alexandria database"}, "ground_state": {"method": "r²SCAN", "program": "dft", "energy_above_hull_meV_per_atom": 67, "magnetic_order": "none"}, "notes_on_the_results": {"notes": ["The plasma frequency is 2.65 eV in the ab plane and 4.49 along c, with a root mean square of 3.37. On their own k-mesh, these sums have 0.39 states per eV and atom at the Fermi level.", "The resistivity times λ is 29.7 × 10⁻¹⁶ Ω m² in the ab plane and 11.1 along c, with a harmonic mean of 19.1."]}, "run_times": {"this_property": ["r²SCAN single point with band energies, 10 runs (20 atoms, 144 k-points): from 13 s (bands at 42 k-points) to 97 s (bands at 320 k-points) on 16 vCPUs, summing to 6.8 min.", "BoltzTraP2, band interpolation and Boltzmann transport, 5 runs (20 atoms): from 3 s (12 bands, 42 irreducible k-points) to 19 s (13 bands, 1,280 irreducible k-points) on 4 vCPUs (AMD EPYC), summing to 36 s.", "Together these used 1.8 vCPU-hours."]}}